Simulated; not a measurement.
{"formula": "RbNbSe3", "space_group": "Cmc2_1", "property": "plasma frequency and Fermi velocity", "method": {"name": "r²SCAN+rVV10", "program": "The DFT code and BoltzTraP2 26.3.1", "known_error": "In our tests on 28 metals, its plasma frequencies missed the measured ones by 13% in the median and were mostly too high, most of all in the magnets Fe and FeSn, at 1.7 and 2.6 times the measured."}, "notes": ["BoltzTraP2 interpolated the bands from 2248 irreducible k-points. The sums over the Fermi surface are at 300 K, without spin–orbit coupling. The plasma frequency is Drude's, unscreened. All electrons are taken to have one mean free path λ, which isn't calculated. Correlations that make electrons heavier are left out."], "caution": "Some of these results are doubtful; see the notes after them.", "structure": {"cell": {"a": 7.359, "b": 12.558, "c": 6.131}, "sites": [["Rb", "4a", 0, 0.1572, 0], ["Nb", "4a", 0, 0.4694, 0.2246], ["Se", "4a", 0, 0.3398, 0.5291], ["Se", "8b", 0.2453, 0.4109, -0.0094]], "relaxed_in": "r²SCAN+rVV10", "starting_structure": "a calculated one from the Open Quantum Materials Database"}, "values": {"plasma_frequency_eV": 0.47, "rms_fermi_velocity_1e5_m_per_s": 1.81, "resistivity_times_mean_free_path_1e-16_ohm_m2": 440, "lowest_plasma_frequency_eV": 0.39, "highest_plasma_frequency_eV": 0.6, "resistivity_times_mean_free_path_along_best_axis_1e-16_ohm_m2": 288, "resistivity_times_mean_free_path_along_worst_axis_1e-16_ohm_m2": 607}, "ground_state": {"method": "r²SCAN+rVV10", "program": "dft", "energy_above_hull_meV_per_atom": 5, "magnetic_order": "none"}, "notes_on_the_results": {"notes": ["The plasma frequency is 0.60 eV along c, 0.39 along a and 0.39 along b, with a root mean square of 0.47. On their own k-mesh, these sums have 0.073 states per eV and atom at the Fermi level.", "The resistivity times λ is 288 × 10⁻¹⁶ Ω m² along c, 588 along a and 607 along b, with a harmonic mean of 440.", "In this method it has few carriers, whose number rests on a slight overlap of the bands, so these figures are only rough.", "The remaining notes are on the crystal's structure and ground state.", "The crystal's relaxation moved far from the starting structure.", "The ground state's bands, in r²SCAN+rVV10, touch or overlap only slightly, and that functional can close a real gap."]}, "run_times": {"this_property": ["r²SCAN+rVV10 single point with band energies, 5 runs (10 atoms, 160 k-points): from 37 s (bands at 58 k-points) to 99 s (bands at 320 k-points) on 4 vCPUs, summing to 6.2 min.", "r²SCAN+rVV10 single point with band energies, 3 runs (10 atoms, 160 k-points): from 41 s (bands at 320 k-points) to 98 s (bands at 1,124 k-points) on 16 vCPUs, summing to 3.2 min.", "r²SCAN+rVV10 single point with band energies, 2 runs (10 atoms, 160 k-points): 4 s (bands at 869 k-points) and 5 s (bands at 1,124 k-points) on one H100 GPU.", "BoltzTraP2, band interpolation and Boltzmann transport, 5 runs (10 atoms, 3 bands): from 3 s (58 irreducible k-points) to 29 s (2,248 irreducible k-points) on 4 vCPUs (Intel Xeon), summing to 46 s.", "Together these used 78 vCPU-minutes and 9 s of an H100."]}}